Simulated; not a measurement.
{"formula": "Sr2ZnF6", "space_group": "Cmce", "property": "Bader charges", "method": {"name": "r²SCAN, with Bader's analysis of the density", "program": "our DFT code", "known_error": "In our tests on over 100 crystals, our DFT code's and VASP's mean charges of an element differed by 0.01 e in the median, and by about 0.3 e at most, in perchlorates, where our DFT code's match a calculation with all the electrons."}, "notes": ["A Bader charge is not an oxidation state: in a salt it's usually smaller, and in an alloy it also counts how the atoms share the space.", "Our own script averages the atoms' charges, and gives any maximum of the density on a bond between two like atoms of a non-metal or metalloid to those atoms.", "The remaining notes are on the crystal's structure and ground state.", "The gap of a halide in r²SCAN is typically 25 to 35% too narrow, by our tests."], "values": {"mean_charges_e": {"Sr": 1.73, "Zn": 1.5, "F": -0.83}, "mean_basin_volumes_Å3": {"Sr": 16.6, "Zn": 8.7, "F": 14.0}}, "structure": {"cell": {"a": 5.466, "b": 15.97, "c": 5.764}, "sites": [["Sr", "8f", 0, 0.1586, 0.4989], ["Zn", "4a", 0, 0, 0], ["F", "8e", 0.25, 0.0414, 0.25], ["F", "8e", 0.25, 0.2428, 0.25], ["F", "8f", 0, 0.1147, 0.8986]], "relaxed_in": "r²SCAN", "starting_structure": "a calculated one from the Alexandria database"}, "ground_state": {"method": "r²SCAN", "program": "our DFT code", "energy_above_hull_meV_per_atom": 31, "magnetic_order": "none"}, "run_times": {"this_property": ["Our DFT code, r²SCAN single point with Bader charges (18 atoms, 200 k-points): 26 s on 4 vCPUs (AMD EPYC)."]}}